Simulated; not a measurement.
{"formula": "Np(BH4)4", "space_group": "P4_2/nmc", "property": "Bader charges", "method": {"name": "r²SCAN+rVV10, with Bader's analysis of the density", "program": "our DFT code", "known_error": "In our tests on over 100 crystals, our DFT code's and VASP's mean charges of an element differed by 0.01 e in the median, and by about 0.3 e at most, in perchlorates, where our DFT code's match a calculation with all the electrons."}, "notes": ["A Bader charge is not an oxidation state: in a salt it's usually smaller, and in an alloy it also counts how the atoms share the space.", "Our own script averages the atoms' charges, and gives any maximum of the density on a bond between two like atoms of a non-metal or metalloid to those atoms.", "The values leave out spin–orbit coupling.", "The remaining notes are on the crystal's structure and ground state.", "A partly filled 5f shell has several states in r²SCAN, and a calculation can end in one that is up to 0.1 eV per atom above the lowest, with another gap and another ranking of the magnetic orders.", "The ground state's moments on neptunium are the spins alone, without the orbital moments that spin–orbit coupling brings. The real moments on neptunium, and their order, may be quite different, or they may vanish.", "r²SCAN puts the filled 5f levels of neptunium too high and the empty ones too low, so the real gap may be much wider than r²SCAN's.", "r²SCAN+rVV10 can choose the wrong magnetic order, or give one to a crystal that really has none."], "caution": "The crystal's structure or ground state is in some doubt; see the notes after the results.", "structure": {"origin_choice": 2, "cell": {"a": 8.391, "c": 5.905}, "sites": [["Np", "2a", 0.75, 0.25, 0.75], ["B", "8g", 0.25, 0.5154, 0.0009], ["H", "8g", 0.25, 0.0171, 0.2077], ["H", "8g", 0.25, 0.0972, 0.8788], ["H", "16h", 0.1059, 0.6326, 0.5242]], "relaxed_in": "r²SCAN+rVV10", "starting_structure": "a measured one from the Crystallography Open Database"}, "values": {"mean_charges_e": {"Np": 2.15, "B": 1.78, "H": -0.58}, "mean_basin_volumes_Å3": {"Np": 17.8, "B": 4.1, "H": 10.7}}, "ground_state": {"method": "r²SCAN+rVV10", "program": "our DFT code", "energy_above_hull_meV_per_atom": 51, "magnetic_order": "ferromagnetic", "kind_of_order_is_decided_in_this_method": false}, "notes_on_the_results": {"notes": ["The remaining notes are on the crystal's structure and ground state.", "Its volume ends 6% smaller than in the measured structure from which it began. The calculation leaves out thermal and zero-point expansion.", "The magnetic order is undecided, since the lowest states are too close to rank with confidence.", "A distortion to a lower symmetry strains the crystal by up to 2.1% and shifts atoms by up to 0.06 Å, which is averaged out in the structure that is given."]}, "run_times": {"this_property": ["Our DFT code, r²SCAN+rVV10 single point with Bader charges (84 atoms, 60 k-points, spin-polarised): 71 s on 16 vCPUs (AMD EPYC)."]}}